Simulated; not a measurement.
{"formula": "Sr13Pd2", "space_group": "P-1", "property": "Bader charges", "method": {"name": "r²SCAN, with Bader's analysis of the density", "program": "our DFT code", "known_error": "In our tests on over 100 crystals, our DFT code's and VASP's mean charges of an element differed by 0.01 e in the median, and by about 0.3 e at most, in perchlorates, where our DFT code's match a calculation with all the electrons."}, "notes": ["Sites are numbered by element in the order of the structure's list, and are given only where an element's atoms differ by 0.05 e or more.", "A Bader charge is not an oxidation state: in a salt it's usually smaller, and in an alloy it also counts how the atoms share the space.", "Our own script averages the atoms' charges, and gives any maximum of the density on a bond between two like atoms of a non-metal or metalloid to those atoms."], "caution": "Some of these results are doubtful; see the notes after them.", "structure": {"cell": {"a": 7.517, "b": 9.689, "c": 11.468, "alpha": 65.02, "beta": 83.59, "gamma": 82.67}, "sites": [["Sr", "1a", 0, 0, 0], ["Sr", "2i", 0.0801, 0.8492, 0.6941], ["Sr", "2i", 0.1464, 0.697, 0.3825], ["Sr", "2i", 0.2319, 0.5345, 0.0787], ["Sr", "2i", 0.3065, 0.381, 0.7688], ["Sr", "2i", 0.3808, 0.2299, 0.4663], ["Sr", "2i", 0.4686, 0.0744, 0.1561], ["Pd", "2i", 0.1922, 0.115, 0.7318]], "relaxed_in": "r²SCAN", "starting_structure": "a calculated one from the Open Quantum Materials Database"}, "values": {"mean_charges_e": null}, "ground_state": {"method": "r²SCAN", "program": "our DFT code", "energy_above_hull_meV_per_atom": 0, "magnetic_order": "ferromagnetic", "kind_of_order_is_decided_in_this_method": false}, "notes_on_the_results": {"notes": ["A run for this analysis departs from the ground state's: a moment differs by 1.51 μB. So one of the two isn't converged, or they are in different states. For that reason its figures, which follow, don't count as the crystal's values.", "Bader charges, in e, as each element's mean: Sr +0.42 and Pd −2.71.", "Where an element's atoms differ, their charges by site are: Sr1 +0.99, Sr2 +0.56, Sr3 +0.50, Sr4 −0.46, Sr5 +0.57, Sr6 +0.51 and Sr7 +0.54.", "The atoms' regions have mean volumes, in Å³, of: Sr 48.1 and Pd 62.1.", "The remaining notes are on the crystal's structure and ground state.", "The magnetic order is undecided, since a rougher run with opposed spins, which are slight within the atomic spheres, ended near or below parallel spins and wasn't followed up. DFT often gives a metal weak moments that the real one lacks, so this one's may not be real."]}, "run_times": {"this_property": ["Our DFT code, r²SCAN single point with Bader charges, 2 runs (15 atoms, 140 k-points, spin-polarised): 8.8 to 10 min each on 16 vCPUs (AMD EPYC)."]}}